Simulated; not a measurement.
{"formula": "Pd2TiSn", "space_group": "Fm-3m", "property": "relaxed structure and ground state", "method": {"name": "r²SCANh", "program": "dft", "in_general": "The crystal is relaxed with density functional theory in a plane-wave PAW code, using r²SCANh, a hybrid of r²SCAN with a tenth of exact exchange, with spin. DFT starts from a learned potential's guess (PET-MAD or PET-OMat) where that lies near the starting structure, and from the starting structure too where the guess goes far. A few collinear magnetic orders are tried wherever a moment survives, and the relaxation keeps the starting symmetry unless such an order lowers it. All this is at 0 K, for perfectly ordered crystals, without zero-point energy, spin–orbit coupling, a Hubbard U or long-range dispersion forces. Here r²SCAN relaxes each crystal first and searches its magnetic orders. r²SCANh then relaxes it again on a coarser k-mesh, and its energy is corrected to the usual mesh by the change that r²SCAN shows between the two. That leaves an error of about 2 meV per atom in an insulator, and up to 20 in a metal. Where both functionals give a crystal no moments and a gap of over 0.15 eV, and r²SCAN shows that the coarser mesh displaces its structure, that is corrected in the same way."}, "notes": ["r²SCANh began from r²SCAN's result, and ran on a coarser k-mesh. Its energy is corrected to the usual mesh by the change that r²SCAN shows between the two, which in a metal leaves it uncertain by 5 to 20 meV per atom."], "structure": {"cell": {"a": 6.402}, "sites": [["Pd", "8c", 0.25, 0.25, 0.25], ["Ti", "4a", 0, 0, 0], ["Sn", "4b", 0.5, 0.5, 0.5]], "relaxed_in": "r²SCANh", "starting_structure": "a calculated one from the Materials Cloud three-dimensional crystals database, as copied in the data set Massive Atomic Diversity", "before_relaxation": {"space_group": "Fm-3m", "cell": {"a": 6.374}, "sites": [["Pd", "8c", 0.25, 0.25, 0.25], ["Ti", "4a", 0, 0, 0], ["Sn", "4b", 0.5, 0.5, 0.5]]}}, "values": {"volume_Å3_per_atom": 16.4, "density_g_per_cm3": 9.61, "band_gap_eV": 0.0, "magnetic_order": "none"}, "notes_on_the_results": {"notes": ["Relaxed Pd₂TiSn: space group Fm-3m, 4 atoms in the primitive cell, 16.40 Å³ per atom, 9.61 g/cm³", "Neighbours: Pd has 4 Sn at 2.77 Å, 4 Ti at 2.77 Å and 6 Pd at 3.20 Å. Ti has 8 Pd at 2.77 Å and 6 Sn at 3.20 Å. Sn has 8 Pd at 2.77 Å and 6 Ti at 3.20 Å.", "Formation energy: −0.671 eV per atom, from fcc Pd (space group Fm-3m, ferromagnetic in the lowest state that our search found in r²SCANh, unlike the real metal), hcp Ti (space group P6_3/mmc) and grey Sn (space group Fd-3m).", "Magnetism: no moments. No lower state with moments came from a search in r²SCAN, or from a start with high spins in r²SCANh.", "r²SCAN had relaxed the crystal to 16.52 Å³ per atom.", "Band gap (r²SCANh): none, so it is a metal."]}, "run_times": {"this_calculation": ["r²SCAN single point, 9 runs: from 5 s (4 atoms, 8×8×8 k-mesh, spin-polarised, light settings) to 16 s (8 atoms, 256 k-points, spin-polarised, light settings) on 4 vCPUs, summing to 73 s.", "r²SCAN relaxation, 2 runs (4 atoms): 10 s (8×8×8 k-mesh, 5 steps) and 14 s (15×15×15 k-mesh, 2 steps) on 4 vCPUs (AMD EPYC).", "r²SCANh single point, 3 runs (4 atoms, 7×7×7 k-mesh): from 16 s to 64 s (spin-polarised) on 16 vCPUs (AMD EPYC), summing to 2.0 min.", "r²SCANh relaxation (4 atoms, 7×7×7 k-mesh, 4 steps): 1.8 min on 16 vCPUs (Intel Xeon).", "Together these used 68 vCPU-minutes."]}}